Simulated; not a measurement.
{"formula": "In2SeS2", "space_group": "P-3m1", "property": "point defect", "of": {"defect": "Se vacancy"}, "method": {"name": "r²SCAN+rVV10 supercell at one k-point, searched from several starting structures in PBEsol, corrected for its size, and set against HSE06's band edges", "program": "VASP 6.6.1, with our DFT code for the band edges and the permittivity, and pydefect 0.10.1 for the correction", "known_error": "Seven anion vacancies' levels were 0.6 eV from measured ones on average; formation energies were 0.5 eV off for Schottky and Frenkel pairs, nearly all in halides, and a like calculation of neutral oxygen vacancies was 0.8 eV off."}, "caution": "Some of these results are doubtful; see the notes after them.", "structure": {"cell": {"a": 3.854, "c": 9.186}, "sites": [["In", "2d", "1/3", "2/3", 0.2049], ["Se", "1a", 0, 0, 0], ["S", "2d", "1/3", "2/3", 0.6649]], "relaxed_in": "r²SCAN+rVV10", "starting_structure": "a calculated one from the Alexandria database"}, "values": {"host_band_gap_eV": 1.05, "stable_charges": [2, 1, 0], "further_charges_may_be_stable": true, "transition_levels": [{"charges": "+2/+1", "above_valence_band_eV": 1.05, "below_conduction_band_eV": 0.0, "kind": "shallow donor"}, {"charges": "+1/0", "above_valence_band_eV": 1.05, "below_conduction_band_eV": 0.0, "kind": "shallow donor"}], "formation_energy_with_fermi_level_at_valence_band_top_eV": {"+2": -2.08, "+1": -1.03, "0": 0.03}, "formation_energy_with_fermi_level_in_mid_gap_eV": -1.02, "growth_for_these_energies": {"favours_the_defect": "most", "chemical_potentials_from_elements_at_0_K_eV": {"Se": -0.75}, "in_equilibrium_with": ["the phases into which the crystal would decompose, in its place", "solid In₂Se₃ (structure by analogy)", "solid InSe from the Materials Project"]}, "opposite_growth": {"chemical_potentials_from_elements_at_0_K_eV": {"Se": 0.0}, "in_equilibrium_with": ["the phases into which the crystal would decompose, in its place", "elemental Se"], "adds_to_formation_energy_eV": 0.75}}, "ground_state": {"method": "r²SCAN+rVV10", "program": "our DFT code", "energy_above_hull_meV_per_atom": 35, "magnetic_order": "none"}, "notes_on_the_results": {"notes": ["By its imaginary polar vibration the perfect crystal would distort at 0 K, and these numbers are for the undistorted form.", "Charges from +2 to 0 were calculated, in a supercell of 50 atoms whose images lie 10.2 Å apart. There, at one mean-value k-point, away from Γ, VASP relaxed six defect structures with PBEsol, and then, with r²SCAN+rVV10, the best at each charge that the defect held. A relaxation stops, often at its first step in the second functional, once it is predicted to gain under 4 meV more in the first or 8 meV in the second, and that gain is counted. One that runs out of steps may have up to 50 meV left. The size correction (after Kumagai and Oba) uses a static permittivity taken as 8 to over 200 by axis. In our DFT code's perturbation theory with r²SCAN a polar vibration is imaginary, at 56i cm⁻¹, so the crystal has no static permittivity of its own, and that vibration is taken as real and very soft.", "Aligned by the mean electrostatic potential, HSE06's valence-band top lies 0.31 eV below r²SCAN+rVV10's, and its conduction-band bottom 0.10 eV above r²SCAN+rVV10's, whose gap is 0.64 eV with the supercell's settings. Unless it is said below, a deep level stays put while those edges move, so its depth changes by that edge's shift.", "The level (+2/+1) is shallow: no deeper state of its electron was found by a search that began in PBEsol, and a hydrogen-like model with a calculated band mass of 0.26 free-electron masses binds it by under 0.01 eV. The level (+1/0) is shallow: no deeper state of its electron was found by a search that began in PBEsol, and a hydrogen-like model with a calculated band mass of 0.26 free-electron masses binds it by under 0.01 eV.", "At a charge of +2, its 6 nearest In (at first 2.91 Å away) move about 0.2 Å outwards.", "These energies put the crystal 35 meV per atom above its competing phases of other formulas, so it is taken as level with them, which narrows the chemical potentials' range or fixes them.", "No run was made at a negative charge, since the search stops where PBEsol shows no level of the defect's own for more electrons, so such a state isn't ruled out.", "With the Fermi level less than 1.04 eV above the valence-band top its energy is below zero, so it would form until it had pushed the Fermi level back.", "The remaining notes are on the crystal's structure and ground state.", "The crystal's relaxation moved far from the starting structure.", "The crystal's relaxation began in space group C2/m with 10 atoms in the primitive cell, and ended within 0.03 Å of the higher symmetry of space group P-3m1.", "At its size, the gap in r²SCAN+rVV10 is typically 20 to 40% too narrow, by our tests, and can be under half the real one."]}, "run_times": {"this_property": ["Our DFT code, r²SCAN single point, 2 runs (5 atoms): 6 s (72 k-points) and 8 s (400 k-points) on 4 vCPUs (AMD EPYC).", "Our DFT code, r²SCAN single point with band energies, 4 runs (5 atoms, 243 k-points): from 6 s (bands at 26 k-points) to 8 s (bands at 140 k-points) on 4 vCPUs (AMD EPYC), summing to 27 s.", "Our DFT code, HSE06 single point with band energies (5 atoms, 144 k-points, bands at 3 k-points): 40 s on 16 vCPUs (Intel Xeon).", "Our DFT code, r²SCAN single point with band energies (5 atoms, 243 k-points, bands at 4 k-points): 4 s on 4 vCPUs (AMD EPYC).", "Our DFT code, r²SCAN DFPT Γ-point phonons, permittivity and Born charges with their ground state (5 atoms, 243 k-points, 576-point k-mesh for the density and further k-points of its own for the field's response): 51 s on 16 vCPUs (Intel Xeon).", "pydefect, finite-size charge corrections, 4 runs: 4 to 6 s each on 4 vCPUs (AMD EPYC), summing to 21 s.", "Its runs, timed or not, include those on the perfect crystal, and any on an element, but not those behind its hull of competing phases."]}}